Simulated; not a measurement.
{"formula": "Y4GaN3", "space_group": "P6_3/mmc", "property": "plasma frequency and Fermi velocity", "method": {"name": "r²SCAN", "program": "The DFT code and BoltzTraP2 26.3.1", "known_error": "In our tests on 28 metals, its plasma frequencies missed the measured ones by 13% in the median and were mostly too high, most of all in the magnets Fe and FeSn, at 1.7 and 2.6 times the measured."}, "notes": ["BoltzTraP2 interpolated the bands from 7776 irreducible k-points. The sums over the Fermi surface are at 300 K, without spin–orbit coupling. The plasma frequency is Drude's, unscreened. All electrons are taken to have one mean free path λ, which isn't calculated. Correlations that make electrons heavier are left out."], "values": {"plasma_frequency_eV": 3.47, "rms_fermi_velocity_1e5_m_per_s": 5.92, "resistivity_times_mean_free_path_1e-16_ohm_m2": 24.5, "lowest_plasma_frequency_eV": 0.97, "highest_plasma_frequency_eV": 4.2, "resistivity_times_mean_free_path_along_best_axis_1e-16_ohm_m2": 16.8, "resistivity_times_mean_free_path_along_worst_axis_1e-16_ohm_m2": 293}, "structure": {"cell": {"a": 3.484, "c": 26.175}, "sites": [["Y", "4e", 0, 0, 0.1586], ["Y", "4f", "1/3", "2/3", 0.0527], ["Ga", "2c", "1/3", "2/3", 0.25], ["N", "2a", 0, 0, 0], ["N", "4f", "1/3", "2/3", 0.6098]], "relaxed_in": "r²SCAN", "starting_structure": "a calculated one from the Open Quantum Materials Database"}, "ground_state": {"method": "r²SCAN", "program": "dft", "energy_above_hull_meV_per_atom": 83, "magnetic_order": "none"}, "notes_on_the_results": {"notes": ["The plasma frequency is 4.20 eV in the ab plane and 0.97 along c, with a root mean square of 3.47. On their own k-mesh, these sums have 0.23 states per eV and atom at the Fermi level.", "The resistivity times λ is 16.8 × 10⁻¹⁶ Ω m² in the ab plane and 293 along c, with a harmonic mean of 24.5."]}, "run_times": {"this_property": ["r²SCAN single point with band energies, 18 runs (16 atoms, 242 k-points): from 12 s (bands at 42 k-points) to 87 s (bands at 1,555 k-points) on 16 vCPUs (AMD EPYC), summing to 12 min.", "BoltzTraP2, band interpolation and Boltzmann transport, 6 runs (16 atoms, 5 bands): from 4 s (42 irreducible k-points) to 98 s (2,964 irreducible k-points) on 4 vCPUs (AMD EPYC), summing to 2.1 min.", "BoltzTraP2, band interpolation and Boltzmann transport (16 atoms, 5 bands, 7,776 irreducible k-points): 7.0 min on 32 vCPUs (AMD EPYC).", "Together these used 7.0 vCPU-hours."]}}